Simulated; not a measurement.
{"formula": "Au", "space_group": "Fm-3m", "property": "vacancy", "of": {"defect": "Au vacancy", "charge": 0}, "method": {"name": "r²SCAN supercell, relaxed in a fixed cell", "program": "dft", "known_error": "In 25 pure metals the vacancy's energy was 0.3 eV from the measured one on average and up to 1.1 eV off; no alloy or metallic compound was checked, and of magnetic compounds only two oxides, whose O vacancies were 0.3 and 0.9 eV too high."}, "notes": ["It is in a supercell of 48 atoms that repeats every 10.1 Å.", "Its cell was run without spin, so no moment was looked for.", "The values leave out spin–orbit coupling."], "structure": {"cell": {"a": 4.124}, "sites": [["Au", "4a", 0, 0, 0]], "relaxed_in": "r²SCAN", "starting_structure": "a measured one from the Crystallography Open Database"}, "values": {"formation_energy_with_its_atom_put_in_its_element_eV": 0.46, "the_same_with_no_atom_moved_eV": 0.59, "element_as": "fcc Au (space group Fm-3m)", "change_of_net_moment_muB": null}, "measured": ["The measured formation enthalpy of a vacancy is 0.92 eV, by differential dilatometry (quoted from Kraftmakher's compilation).", "Measured on Au (Fm-3m): vacancy formation energy 1 eV (average of experimental values).", "Measured on Au (fcc, Fm-3m): vacancy formation energy 0.94 eV (dilatometry and X-ray lattice expansion).", "Measured on Au (Fm-3m): vacancy formation energy 0.97 eV (mean of at least ten determinations)."], "ground_state": {"method": "r²SCAN", "program": "dft", "energy_above_hull_meV_per_atom": 0, "magnetic_order": "none"}, "notes_on_the_results": {"notes": ["Relaxing moves the nearest atoms: 12 Au by 0.06 Å inwards on average.", "A learned potential (PET-OMat) gave DFT its first guess, and found no other low minimum by pushing the atoms around this vacancy."]}, "run_times": {"this_property": ["The learned potential PET-OMat, relaxations of a supercell with a vacancy (47 atoms, 1 defect position): 25 s on 16 vCPUs (AMD EPYC).", "r²SCAN relaxation in a fixed cell, 2 runs (3×3×3 k-mesh): 2.4 min (48 atoms, 3 steps) and 2.5 min (47 atoms, 4 steps) on 16 vCPUs (AMD EPYC).", "r²SCAN single point, 2 runs (1 atom): 4 s (1,296 k-points) and 24 s (8,640 k-points) on 4 vCPUs (AMD EPYC).", "r²SCAN single point, 2 runs (47 atoms): 35 s (3×3×3 k-mesh) and 12 min (180 k-points) on 16 vCPUs (AMD EPYC).", "Together these used 4.9 vCPU-hours.", "Its runs, timed or not, include those on the perfect crystal, but not any shared ones behind its element's energy."]}}